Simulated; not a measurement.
{"formula": "Be2Si2As3P", "space_group": "C2", "property": "point defect", "of": {"defect": "C on As's site", "site": ["As", "4c", 0.25, 0.2577, 0.7682]}, "method": {"name": "r²SCAN supercell at one k-point, searched from several starting structures in PBEsol, corrected for its size, and set against HSE06's band edges", "program": "VASP 6.6.1, with our DFT code for the band edges and the permittivity, and pydefect 0.10.1 for the correction", "known_error": "Twenty-four acceptors' levels were 0.26 eV from measured ones on average, and mostly too deep; formation energies were 0.5 eV off for Schottky and Frenkel pairs, nearly all in halides, and a like calculation of neutral oxygen vacancies was 0.8 eV off."}, "notes": ["Charges from +1 to −1 were calculated, in a supercell of 48 atoms whose images lie 9.9 Å apart. There, at one mean-value k-point, away from Γ, VASP relaxed nine defect structures with PBEsol, and then, with r²SCAN, the best at each charge that the defect held. A relaxation stops, often at its first step in the second functional, once it is predicted to gain under 4 meV more in the first or 8 meV in the second, and that gain is counted. One that runs out of steps may have up to 50 meV left. The size correction (after Kumagai and Oba) uses a static permittivity of 10.3 to 10.7 by axis. Of two sites it is on the one that is lowest at a charge of −1, by 0.16 eV in PBEsol. Its other charges were started only there, and on another site its levels may differ.", "Only the nearest neighbours are listed, so longer bonds may be left out.", "The remaining notes are on the crystal's structure and ground state.", "The gap in r²SCAN is typically 20 to 30% too narrow, by our tests."], "values": {"host_band_gap_eV": 1.6, "stable_charges": [0, -1], "transition_levels": [{"charges": "0/-1", "above_valence_band_eV": 0.05, "below_conduction_band_eV": 1.56, "kind": "shallow acceptor"}], "formation_energy_with_fermi_level_at_valence_band_top_eV": {"0": 2.34, "-1": 2.39}, "formation_energy_with_fermi_level_in_mid_gap_eV": 1.59, "growth_for_these_energies": {"favours_the_defect": "most", "chemical_potentials_from_elements_at_0_K_eV": {"C": -0.13, "As": -0.17}, "in_equilibrium_with": ["solid BeSiAs₂ from the Materials Project", "solid BeAs₂ (structure by analogy)", "solid Be₂C from the Materials Project", "solid SiC from the Materials Project"]}}, "structure": {"cell": {"a": 11.766, "b": 5.283, "c": 5.275, "beta": 116.52}, "sites": [["Be", "4c", 0.1219, 0, 0.8638], ["Si", "4c", 0.1232, 0.5138, 0.379], ["As", "2a", 0, 0.2419, 0], ["As", "4c", 0.25, 0.2577, 0.7682], ["P", "2b", 0, 0.7697, 0.5]], "relaxed_in": "r²SCAN", "starting_structure": "a calculated one from the Open Quantum Materials Database"}, "ground_state": {"method": "r²SCAN", "program": "our DFT code", "energy_above_hull_meV_per_atom": 4, "magnetic_order": "none"}, "notes_on_the_results": {"notes": ["Aligned by the mean electrostatic potential, HSE06's valence-band top lies 0.26 eV below r²SCAN's, and its conduction-band bottom 0.09 eV above r²SCAN's, whose gap is 1.25 eV with the supercell's settings. Unless it is said below, a deep level stays put while those edges move, so its depth changes by that edge's shift.", "The level (0/−1) is shallow: no deeper state of its hole was found by a search that began in PBEsol, and a hydrogen-like model with a calculated band mass of 0.37 free-electron masses binds it by roughly 0.047 eV.", "At a charge of −1, it has 2 Be at 1.87 Å and 2 Si at 1.88 Å, where As had 2 Be at 2.25 Å and 2 Si at 2.35 Å.", "These energies put the crystal 4 meV per atom above its competing phases of other formulas, which is within the functional's error, so it is taken as level with them, which narrows the chemical potentials' range or fixes them."]}, "run_times": {"this_property": ["Our DFT code, r²SCAN single point (8 atoms, 60 k-points): 9 s on 4 vCPUs (AMD EPYC).", "Our DFT code, HSE06 single point with band energies, 2 runs (8 atoms, 5×5×5 k-mesh, bands at 1 k-point): 63 to 67 s each on 16 vCPUs (AMD EPYC).", "Our DFT code, r²SCAN single point with band energies (8 atoms, 128 k-points, bands at 4 k-points): 13 s on 4 vCPUs (AMD EPYC).", "Our DFT code, r²SCAN DFPT Γ-point phonons, permittivity and Born charges with their ground state (8 atoms, 147 k-points, 9×9×9 k-mesh for the density and further k-points of its own for the field's response): 96 s on 16 vCPUs (AMD EPYC).", "pydefect, finite-size charge corrections, 8 runs: 2 to 4 s each on 4 vCPUs, summing to 18 s.", "Its runs, timed or not, include those on the perfect crystal, and any on an element, but not those behind its hull of competing phases."]}}